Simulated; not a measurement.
{"material": "amorphous SiO₂/largely crystalline HfO₂ with an oxide layer of 75% Pm and 25% Mg", "family": "dipole layers between amorphous silica and largely crystalline hafnia", "design": {"dopant": "Pm", "codopant": "Mg", "share": 25}, "added_cations_1e14_per_cm2": {"Mg": 1.81, "Pm": 5.44}, "method": "Learned potentials made this structure. NEP89 quenched the two films, and PET-MAD relaxed them, and then, with every mass set to 25 u, melted the middle of the stack at 5000 K, held it at 3200 K for 4.5 ps, cooled it to 1400 K in 9 ps and then to 100 K, and relaxed it. r²SCAN in our DFT code at 500 eV (PAW, Γ point, dipole correction) then relaxed it for up to 12 steps, towards 0.12 eV/Å. Atoms tagged 0 stayed where the potentials put them, and those tagged 2 moved as one body. The undoped stacks' and crystalline oxides' values were calculated beforehand in our DFT code, with the same PAW files. A threshold shift is the vacuum step of a blank, which is the same stack with a layer of HfO₂, less this stack's. The learned potential is poor for open 4f shells, so it melted La in place of Pm, and only the DFT relaxation tells the two apart. There Pm is trivalent, with its 4f electrons held in the core, so their levels are left out of the gap.", "check_against_measurements": "This method missed its check: for six elements, differences between mean shifts were 0.32 V off, where 0.25 was allowed and predicting no change gives 0.44. That supports a large change's direction, and not its size. The other quantities are unchecked. No measured shift was compared for Pm.", "limits": "There is no silicon channel, gate metal or fixed charge, and the layer was put at the interface by hand. The potentials have no explicit long-range electrostatics. PET-MAD's energies favour large dipoles more than r²SCAN's do, so it probably exaggerates differences between layers. The slab's free faces can set its gap. The melt's height is fixed by an assumed volume for each oxide, which the added thickness mostly repeats.", "note": "This is one small glass. Its step scatters from glass to glass by 0.6 to 1.2 V, depending on the layer, so only the mean of many is a prediction. A state's shares are as our DFT code divides it among the atoms, and another division would give other shares.", "caution": "Some of these results are doubtful; see the notes after them.", "zero_of_the_shifts": "The blank only adds HfO₂ to HfO₂, which should shift nothing, yet its vacuum step lies 0.26 ± 0.05 V from that of the stack with no layer, for an unknown cause. So the zero of these shifts is unsure by about that much, and those from the blank were mostly more negative than the measured ones.", "threshold_shift_of_all_cells_V": {"mean": -0.619, "standard_error": 0.078, "cells": 128, "mean_from_the_stack_with_no_layer": -0.355}, "r2SCAN": {"vacuum_step_hafnia_less_silica_eV": 0.391, "slab_gap_eV": 3.293, "highest_filled_state_shares": {"O": 0.96, "Si": 0.0, "Hf": 0.04, "Pm": 0.0, "Mg": 0.0}, "lowest_empty_state_shares": {"O": 0.63, "Si": 0.12, "Hf": 0.03, "Pm": 0.21, "Mg": 0.02}, "threshold_shift_V": -1.984, "largest_force_left_eV_per_angstrom": 0.116, "dopants": {"Mg": {"effective_coordination_number": 3.93, "oxygen_bond_angstrom": 1.987, "share_of_its_oxygens_on_Si": 0.5, "share_of_its_oxygens_on_Hf": 0.62}, "Pm": {"effective_coordination_number": 5.26, "oxygen_bond_angstrom": 2.346, "share_of_its_oxygens_on_Si": 0.48, "share_of_its_oxygens_on_Hf": 0.52}}, "Si_O_Si_bridges": 41, "oxygens_on_one_Si": 14, "O_O_bonds": 0}, "structure_from_the_learned_potentials": {"cell_angstrom": [10.5, 10.5, 29.0], "elements": "O O O Si O Si O Si O O O Si Si O Si O Si O O Si O O O Si Si O O O Si Si O Si O Si O Si O Si O Si O O Si O Si O O O O Si O O O O O O O O O O Si O Si O Si O O O O O Si O O O O O Hf O Hf Hf Hf Hf O O O O Hf O O Hf O O Hf O O Hf O O Hf O O O Hf O O O O Hf O Hf Hf O O O Hf O Hf O Hf O Hf O O Hf O O O O O O O O O O Hf Hf O Hf O Hf O O Hf O O Pm O Pm O O O O O Pm O Pm O Pm Mg Pm O O Mg", "tags": "0001011001011100000101101101110001101010100110110100101011000011010100011111211122112121222222122211211121212212221112121112222121121121221221121111111111111111111", "positions_angstrom": [[5.747, 2.725, 7.619], [1.735, 3.892, 5.65], [0.318, 4.396, 7.797], [6.157, 3.175, 9.111], [6.294, 5.914, 7.479], [3.408, 3.948, 10.516], [2.235, 4.137, 9.43], [0.259, 4.372, 6.169], [9.318, 0.576, 5.388], [0.764, 6.606, 12.379], [5.131, 6.697, 5.383], [9.69, 9.787, 10.678], [0.88, 4.948, 9.208], [8.576, 0.492, 18.17], [8.843, 1.992, 6.049], [10.344, 5.91, 5.766], [7.461, 5.685, 8.581], [9.013, 8.357, 6.028], [1.593, 8.544, 7.752], [6.801, 9.22, 10.813], [6.5, 4.325, 5.428], [5.597, 8.996, 9.784], [9.756, 9.87, 12.276], [5.953, 2.95, 6.03], [1.51, 8.073, 9.277], [6.743, 8.017, 11.938], [3.918, 0.04, 8.615], [1.241, 6.515, 9.2], [10.228, 5.418, 12.013], [4.218, 8.962, 8.95], [9.634, 3.344, 5.559], [9.035, 6.769, 6.23], [1.346, 0.962, 8.421], [2.577, 9.206, 14.954], [5.948, 2.415, 12.726], [6.416, 5.857, 5.849], [0.387, 8.804, 10.172], [2.049, 9.017, 6.27], [6.608, 1.964, 10.088], [10.226, 0.905, 8.452], [7.173, 6.448, 9.97], [4.352, 7.884, 7.722], [3.193, 3.701, 6.378], [3.002, 8.395, 9.934], [7.162, 6.44, 11.591], [0.735, 9.336, 5.412], [3.409, 5.247, 11.529], [6.183, 5.462, 12.356], [9.304, 1.963, 7.618], [6.902, 1.696, 11.667], [8.743, 6.346, 7.803], [9.842, 10.011, 7.725], [3.132, 2.686, 11.467], [4.4, 3.028, 5.465], [8.255, 9.228, 10.136], [3.531, 5.275, 6.859], [4.879, 3.922, 9.765], [3.594, 2.336, 15.201], [7.236, 1.981, 5.714], [2.794, 10.474, 6.377], [9.833, 9.723, 6.125], [7.792, 6.409, 5.275], [0.638, 7.343, 16.092], [0.944, 5.761, 15.829], [3.943, 6.858, 6.485], [9.871, 0.783, 10.033], [7.516, 4.09, 8.898], [10.187, 4.19, 13.08], [2.828, 7.73, 5.672], [3.059, 2.506, 7.5], [2.815, 0.906, 7.73], [6.612, 0.036, 11.774], [1.605, 3.823, 17.252], [2.304, 8.135, 20.054], [1.813, 9.002, 13.528], [4.332, 4.267, 17.298], [0.593, 5.558, 23.295], [2.147, 10.498, 15.769], [10.224, 4.032, 15.948], [5.205, 2.599, 16.373], [2.344, 8.222, 22.19], [7.592, 5.559, 23.295], [8.885, 2.384, 15.048], [8.755, 5.452, 15.539], [7.594, 6.811, 21.711], [3.881, 1.88, 17.821], [9.342, 8.222, 22.193], [6.169, 0.936, 15.601], [7.591, 4.087, 21.907], [5.84, 2.971, 22.197], [0.592, 9.337, 21.907], [9.341, 4.411, 23.722], [7.594, 0.306, 23.301], [7.59, 1.56, 21.719], [0.901, 2.542, 15.128], [0.593, 0.305, 23.301], [5.847, 9.659, 23.722], [2.342, 4.409, 23.724], [2.15, 1.784, 16.653], [2.332, 3.229, 20.044], [7.595, 9.34, 21.904], [5.815, 7.953, 19.976], [0.574, 3.497, 19.063], [8.142, 9.646, 15.52], [5.837, 1.603, 23.673], [2.141, 7.93, 15.936], [2.341, 6.851, 23.662], [4.166, 3.456, 19.28], [5.842, 6.854, 23.664], [4.091, 5.558, 23.293], [8.292, 7.524, 15.932], [4.089, 4.085, 21.904], [9.34, 9.657, 23.725], [9.344, 1.601, 23.673], [2.9, 5.579, 16.715], [10.127, 7.887, 14.956], [4.026, 7.105, 19.32], [2.34, 1.599, 23.675], [0.62, 7.042, 19.472], [5.84, 4.413, 23.719], [8.049, 1.032, 16.389], [7.49, 5.22, 19.08], [10.438, 7.637, 17.509], [2.34, 2.968, 22.2], [0.592, 6.81, 21.709], [4.093, 6.811, 21.709], [2.345, 9.656, 23.72], [6.652, 7.336, 14.882], [9.345, 6.852, 23.667], [4.098, 8.902, 14.499], [5.944, 2.9, 19.99], [0.592, 1.558, 21.718], [0.929, 1.457, 18.279], [4.402, 6.898, 17.295], [9.34, 2.97, 22.198], [7.74, 3.326, 19.088], [4.089, 1.56, 21.717], [5.845, 8.222, 22.19], [3.648, 5.768, 14.723], [4.095, 0.306, 23.3], [4.097, 9.338, 21.906], [7.506, 7.654, 17.663], [7.571, 7.106, 19.529], [0.592, 4.085, 21.907], [6.972, 2.566, 17.411], [10.098, 0.244, 19.68], [4.551, 5.319, 19.631], [10.427, 1.797, 13.176], [9.365, 8.129, 20.017], [8.382, 2.103, 12.165], [5.852, 4.126, 15.137], [10.352, 5.285, 19.468], [9.462, 3.457, 17.634], [3.197, 7.065, 12.808], [8.7, 6.127, 12.121], [7.652, 4.125, 13.743], [2.198, 6.222, 18.46], [6.225, 9.599, 14.198], [0.071, 8.312, 13.124], [4.063, 3.626, 13.388], [9.429, 2.666, 20.062], [10.376, 4.796, 10.497], [5.455, 6.06, 15.77]]}, "structure_after_r2SCAN": {"cell_angstrom": [10.5, 10.5, 29.0], "elements": "O O O Si O Si O Si O O O Si Si O Si O Si O O Si O O O Si Si O O O Si Si O Si O Si O Si O Si O Si O O Si O Si O O O O Si O O O O O O O O O O Si O Si O Si O O O O O Si O O O O O Hf O Hf Hf Hf Hf O O O O Hf O O Hf O O Hf O O Hf O O Hf O O O Hf O O O O Hf O Hf Hf O O O Hf O Hf O Hf O Hf O O Hf O O O O O O O O O O Hf Hf O Hf O Hf O O Hf O O Pm O Pm O O O O O Pm O Pm O Pm Mg Pm O O Mg", "tags": "0001011001011100000101101101110001101010100110110100101011000011010100011111211122112121222222122211211121212212221112121112222121121121221221121111111111111111111", "positions_angstrom": [[5.747, 2.725, 7.619], [1.735, 3.892, 5.65], [0.318, 4.396, 7.797], [6.179, 3.145, 9.115], [6.294, 5.914, 7.479], [3.442, 3.918, 10.503], [2.29, 4.156, 9.399], [0.259, 4.372, 6.169], [9.318, 0.576, 5.388], [0.829, 6.478, 12.322], [5.131, 6.697, 5.383], [9.698, 9.759, 10.65], [0.908, 4.926, 9.206], [8.623, 0.429, 18.064], [8.843, 1.992, 6.049], [10.344, 5.91, 5.766], [7.461, 5.685, 8.581], [9.013, 8.357, 6.028], [1.593, 8.544, 7.752], [6.829, 9.138, 10.808], [6.5, 4.325, 5.428], [5.61, 8.97, 9.786], [9.782, 9.858, 12.247], [5.953, 2.95, 6.03], [1.526, 8.049, 9.274], [6.806, 7.931, 11.935], [3.918, 0.04, 8.615], [1.231, 6.5, 9.174], [10.276, 5.296, 11.997], [4.222, 8.959, 8.96], [9.634, 3.344, 5.559], [9.035, 6.769, 6.23], [1.346, 0.962, 8.421], [2.717, 9.05, 14.733], [6.009, 2.339, 12.669], [6.416, 5.857, 5.849], [0.397, 8.772, 10.169], [2.049, 9.017, 6.27], [6.612, 1.882, 10.03], [10.226, 0.905, 8.452], [7.206, 6.437, 9.973], [4.352, 7.884, 7.722], [3.193, 3.701, 6.378], [3.008, 8.376, 9.918], [7.221, 6.337, 11.6], [0.735, 9.336, 5.412], [3.488, 5.182, 11.535], [6.293, 5.283, 12.308], [9.304, 1.963, 7.618], [6.936, 1.612, 11.61], [8.743, 6.346, 7.803], [9.842, 10.011, 7.725], [3.17, 2.637, 11.413], [4.4, 3.028, 5.465], [8.274, 9.18, 10.108], [3.531, 5.275, 6.859], [4.913, 3.905, 9.75], [3.616, 2.242, 14.99], [7.236, 1.981, 5.714], [2.794, 10.474, 6.377], [9.833, 9.723, 6.125], [7.792, 6.409, 5.275], [0.789, 7.082, 15.85], [1.084, 5.497, 15.608], [3.943, 6.858, 6.485], [9.877, 0.757, 10.022], [7.516, 4.09, 8.898], [10.254, 4.039, 13.025], [2.828, 7.73, 5.672], [3.059, 2.506, 7.5], [2.815, 0.906, 7.73], [6.675, -0.052, 11.784], [1.674, 3.556, 17.049], [2.485, 7.828, 19.858], [1.893, 8.954, 13.334], [4.434, 3.957, 17.148], [0.773, 5.234, 23.086], [2.386, 10.252, 15.685], [10.327, 3.784, 15.765], [5.273, 2.33, 16.133], [2.524, 7.898, 21.982], [7.772, 5.235, 23.086], [8.902, 2.182, 14.848], [8.846, 5.208, 15.355], [7.774, 6.487, 21.503], [4.0, 1.585, 17.597], [9.522, 7.898, 21.984], [6.242, 0.648, 15.408], [7.771, 3.763, 21.699], [6.02, 2.647, 21.988], [0.772, 9.013, 21.699], [9.521, 4.087, 23.514], [7.774, -0.018, 23.092], [7.77, 1.236, 21.511], [0.911, 2.189, 14.982], [0.773, -0.019, 23.093], [6.027, 9.335, 23.514], [2.522, 4.085, 23.516], [2.239, 1.546, 16.505], [2.475, 2.937, 19.833], [7.775, 9.016, 21.695], [6.016, 7.581, 19.774], [0.704, 3.268, 18.898], [8.264, 9.414, 15.396], [6.017, 1.279, 23.465], [2.28, 7.666, 15.562], [2.521, 6.527, 23.454], [4.328, 3.12, 19.11], [6.022, 6.53, 23.456], [4.271, 5.234, 23.084], [8.435, 7.282, 15.761], [4.269, 3.761, 21.696], [9.52, 9.333, 23.517], [9.524, 1.277, 23.465], [3.041, 5.257, 16.572], [10.244, 7.642, 14.754], [4.202, 6.788, 19.161], [2.52, 1.274, 23.467], [0.784, 6.788, 19.272], [6.02, 4.089, 23.51], [8.118, 0.814, 16.228], [7.62, 4.835, 18.904], [10.642, 7.387, 17.287], [2.52, 2.644, 21.991], [0.772, 6.486, 21.501], [4.273, 6.487, 21.501], [2.525, 9.332, 23.512], [6.779, 7.135, 14.729], [9.525, 6.528, 23.458], [4.214, 8.689, 14.212], [6.104, 2.557, 19.8], [0.772, 1.234, 21.509], [1.037, 1.174, 18.126], [4.522, 6.612, 17.119], [9.52, 2.646, 21.99], [7.882, 2.938, 18.871], [4.269, 1.235, 21.509], [6.025, 7.898, 21.982], [3.781, 5.511, 14.575], [4.275, -0.018, 23.092], [4.277, 9.014, 21.698], [7.68, 7.307, 17.496], [7.768, 6.718, 19.352], [0.772, 3.761, 21.699], [7.035, 2.356, 17.16], [10.207, 0.056, 19.528], [4.686, 4.986, 19.429], [10.4, 1.658, 13.058], [9.536, 7.871, 19.796], [8.413, 2.08, 12.029], [5.961, 3.917, 14.978], [10.448, 5.05, 19.265], [9.581, 3.189, 17.445], [3.109, 6.857, 12.908], [8.766, 6.028, 12.105], [7.739, 3.933, 13.638], [2.333, 5.896, 18.288], [6.356, 9.312, 14.101], [0.156, 8.251, 12.984], [4.216, 3.548, 13.279], [9.611, 2.371, 19.872], [10.4, 4.711, 10.464], [5.608, 5.836, 15.627]]}, "notes_on_the_results": {"known_limit": "Where our DFT code holds a lanthanide's 4f shell in the core, it uses pslibrary's PAW files with an added f projector. That projector was set by agreement with VASP, so a repeat in VASP isn't wholly independent. "}, "run_times": ["melt and quench of 2 cells with the learned potential PET-MAD, 64 runs (163 atoms): 2,687 to 6,973 s each on 4 vCPUs (AMD EPYC, Intel Xeon).", "r²SCAN relaxation in our DFT code, 128 runs (163 atoms): 160 to 1,145 s each on 16 vCPUs (AMD EPYC, Intel Xeon).", "HSE06 single point in our DFT code, 4 runs (163 atoms): 549 to 961 s each on 16 vCPUs (AMD EPYC, Intel Xeon)."]}